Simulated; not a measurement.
{"formula": "CdZnSe2", "space_group": "P3m1", "property": "doping limits", "method": {"name": "r²SCAN+rVV10 supercells of the charged native defects, at one k-point, corrected for their size, and set against HSE06's band edges", "program": "VASP 6.6.1, with our DFT code for the band edges and the permittivity, and pydefect 0.10.1 for the correction", "known_error": "Where two crystals' limits differed by 0.75 eV or more, the one with the lower value had reached the higher measured carrier density in 26 of 26 p-type pairs, mostly against three oxides, and 36 of 47 n-type ones, and in wide gaps the limits can be too hopeful by 0.7 eV or more."}, "notes": ["The limits are from vacancies of Cd, Zn and Se; interstitial Cd, Zn and Se; the antisites Se on Cd, Se on Zn, Cd on Se and Zn on Se. Net charges are in brackets, with any spin. With its electrons paired, each is taken at its usual charges, or, if it has none, at growing charges of both signs, up to one that is too great for it, and beyond 4 only as far as its ions' full charges lead. Unpaired electrons are tried where one of those states has a level for them. A listed state needn't be the defect's stable one anywhere in the gap, and at a high charge may include carriers that the host traps beside it. The supercell has 48 atoms, and its images lie 10.7 Å apart. There, at one mean-value k-point, away from Γ, VASP relaxed 66 defect structures with PBEsol, and then, with r²SCAN+rVV10, each defect's best at each charge that it held. A relaxation stops, often at its first step in the second functional, once it is predicted to gain under 4 meV more in the first or 8 meV in the second, and that gain is counted. One that runs out of steps may have up to 50 meV left. The size correction (after Kumagai and Oba) uses a static permittivity of 9.5 to 9.7 by axis.", "A limit is the Fermi level at which the first of these native defects costs nothing, and says nothing of whether a dopant dissolves or is shallow.", "The remaining notes are on the crystal's structure and ground state.", "The gap in r²SCAN+rVV10 is typically 20 to 30% too narrow, by our tests."], "values": {"host_band_gap_eV": 1.76, "p_type_limit_above_valence_band_eV": -0.39, "n_type_limit_below_conduction_band_eV": -0.44, "growth_for_these_limits": "the best for each doping"}, "structure": {"cell": {"a": 4.13, "c": 6.857}, "sites": [["Cd", "1a", 0, 0, 0], ["Zn", "1b", "1/3", "2/3", 0.492], ["Se", "1a", 0, 0, 0.3836], ["Se", "1b", "1/3", "2/3", 0.8476]], "relaxed_in": "r²SCAN+rVV10", "starting_structure": "a calculated one from the Open Quantum Materials Database"}, "ground_state": {"method": "r²SCAN+rVV10", "program": "our DFT code", "energy_above_hull_meV_per_atom": 29, "magnetic_order": "none"}, "notes_on_the_results": {"notes": ["Aligned by the mean electrostatic potential, HSE06's valence-band top lies 0.29 eV below r²SCAN+rVV10's, and its conduction-band bottom 0.26 eV above r²SCAN+rVV10's, whose gap is 1.21 eV with the supercell's settings. The chemical potentials are bounded by the crystal's competing phases, calculated in our DFT code with r²SCAN+rVV10 at 0 K. Any lower form of its own formula is ignored. These energies put the crystal 29 meV per atom above its competing phases of other formulas, which is within the functional's error, so it is taken as level with them, which narrows the chemical potentials' range or fixes them.", "p-type limit: −0.39 eV, counted from the valence-band top into the gap, and so inside the band. Only with the Fermi level there would interstitial Cd (2+) and Se on Cd (2+) cost nothing. This is with chemical potentials, counted from the elements at 0 K, of −1.42 eV for Cd, −1.63 eV for Zn and −0.03 eV for Se, in equilibrium with solid CdSe from the Materials Project and solid ZnSe from the Materials Project.", "In that growth, with the Fermi level at the valence-band top, the formation energies, in the order in which the donors would pin it, are 0.79 eV for interstitial Cd (2+), 0.79 eV for Se on Cd (2+), 1.18 eV for Se on Zn (2+), 1.19 eV for interstitial Zn (2+), 1.31 eV for the Se vacancy (2+), 3.53 eV for Cd on Se (4+), 3.81 eV for Zn on Se (4+), 1.04 eV for Se on Cd (+, spin 1/2), 3.29 eV for Cd on Se (3+, spin 1/2), 1.10 eV for Se on Zn (+, spin 1/2), 3.86 eV for Zn on Se (3+, spin 1/2), 2.73 eV for Cd on Se (2+), 3.41 eV for Zn on Se (2+), 2.31 eV for interstitial Zn (+, spin 1/2), 2.34 eV for interstitial Cd (+, spin 1/2), 3.75 eV for Cd on Se (+, spin 1/2) and 4.16 eV for Zn on Se (+, spin 1/2). Where a defect costs more at a greater charge, by these energies it never takes that charge with the Fermi level in the gap. Interstitial Cd (2+) has 6 Se at 2.72 to 3.05 Å and 3 Zn at 2.87 Å.", "n-type limit: −0.44 eV, counted from the conduction-band bottom into the gap, and so inside the band. Only with the Fermi level there would the Zn vacancy (2−) cost nothing. This is with chemical potentials, counted from the elements at 0 K, of 0.00 eV for Cd, −0.20 eV for Zn and −1.45 eV for Se, in equilibrium with elemental Cd, solid CdSe from the Materials Project and solid ZnSe from the Materials Project.", "In that growth, with the Fermi level at the conduction-band bottom, the formation energies, in the order in which the acceptors would pin it, are 0.88 eV for the Zn vacancy (2−), 0.94 eV for the Cd vacancy (2−), 1.56 eV for the Se vacancy (2−), 1.16 eV for the Se vacancy (−, spin 1/2), 6.17 eV for Cd on Se (4−), 3.09 eV for Zn on Se (2−), 3.14 eV for Cd on Se (2−), 3.28 eV for interstitial Se (2−), 4.96 eV for Zn on Se (3−, spin 1/2), 6.65 eV for Zn on Se (4−), 5.11 eV for Cd on Se (3−, spin 1/2), 2.15 eV for the Cd vacancy (−, spin 1/2), 2.24 eV for the Zn vacancy (−, spin 1/2), 2.51 eV for Cd on Se (−, spin 1/2), 2.54 eV for Zn on Se (−, spin 1/2) and 3.21 eV for interstitial Se (−, spin 1/2). Where a defect costs more at a greater charge, by these energies it never takes that charge with the Fermi level in the gap. Around the Zn vacancy (2−), its 4 nearest Se (at first 2.44 to 2.50 Å away) move about 0.1 Å inwards.", "Se on Cd (4+), Se on Cd (3+), Se on Zn (4+) and Se on Zn (3+) are left out, since each doesn't hold that charge here, and takes electrons from the valence band or from distant atoms. Whether a defect holds a charge was tested only in PBEsol or r²SCAN, so a state that is left out might be held with the Fermi level between r²SCAN's band edge and HSE06's. The p-type limit lies beyond r²SCAN's own band edge, so such a state could pin the Fermi level sooner. A hole or an electron in a wide orbital that is made of a band's own states is taken to move with that band's edge from r²SCAN to HSE06. The formation energies above include that change, which is 0.29 eV for the Cd vacancy (−, spin 1/2), 0.29 eV for the Zn vacancy (−, spin 1/2), 0.26 eV for Cd on Se (3−, spin 1/2), 0.53 eV for Zn on Se (4−) and 0.26 eV for Zn on Se (3−, spin 1/2).", "The remaining notes are on the crystal's structure and ground state.", "Another structure of this formula, one built by analogy in space group I-42d, lies 25 meV per atom below the crystal."]}, "run_times": {"this_property": ["Our DFT code, r²SCAN single point, 2 runs (4 atoms): 5 s (144 k-points) and 8 s (450 k-points) on 4 vCPUs (AMD EPYC).", "Our DFT code, r²SCAN single point with band energies, 2 runs (4 atoms, 144 k-points): 7 s (bands at 4 k-points) and 10 s (bands at 82 k-points) on 4 vCPUs (AMD EPYC).", "Our DFT code, HSE06 single point (4 atoms, 196 k-points): 22 s on 16 vCPUs (Intel Xeon).", "Our DFT code, r²SCAN single point with band energies (4 atoms, 240 k-points, bands at 4 k-points): 9 s on 4 vCPUs (Intel Xeon).", "Our DFT code, r²SCAN DFPT Γ-point phonons, permittivity and Born charges with their ground state (4 atoms, 288 k-points, 648-point k-mesh for the density and further k-points of its own for the field's response): 41 s on 16 vCPUs (Intel Xeon).", "pydefect, finite-size charge corrections, 99 runs: 2 to 5 s each on 4 vCPUs, summing to 3.8 min.", "Its runs, timed or not, include those on the perfect crystal, and any on an element, but not those behind its hull of competing phases."]}}